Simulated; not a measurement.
{"formula": "TiFe4P2", "space_group": "P4_2/mnm", "property": "magnetocrystalline anisotropy and orbital moments", "method": {"name": "r²SCAN with spin–orbit coupling, in the projected form, by second variation, summed by tetrahedra, without the spins' canting", "program": "dft", "known_error": "On 20 ferromagnetic metals in our tests, given their measured structures and orders, it had the measured easy direction for 16 and the anisotropy constant within a factor of two for 10, but another order can reverse its sign. r²SCAN has no unique form for spins that can tilt. On 60 random magnets with small cells, in the DFT code but with smearing, older PAW data and coarser k-meshes, the spin–orbit part in its multicollinear form, which we trust less, differed from the projected form's by a median of 21%, and had the other sign for 6."}, "notes": ["The anisotropy field is 2K/M, the magnetic hardness is √(K/μ₀M²), and the bound on the energy product is for a coercivity as large as that field.", "The anisotropy is for 0 K, and includes the dipolar energy. We haven't tested the orbital moments against measurements.", "The remaining notes are on the crystal's structure and ground state.", "r²SCAN puts the magnetic metals Cr, Fe and Co too low in energy beside many of their compounds, so one that has been made can seem unstable, most of all where that element is among its competing phases.", "r²SCAN can give a metal moments that are too large, or that the real one lacks, and can choose the wrong order."], "values": {"anisotropy_constant_MJ_per_m3": 1.1, "anisotropy_energy_meV_per_magnetic_atom": 0.15, "easy_axis": "c", "direction_is_clear_of_the_k_point_error": true, "anisotropy_field_T": 2.2, "magnetic_hardness_parameter": 0.95, "bound_on_the_energy_product_kJ_per_m3": 305, "spin_magnetisation_T": 1.24, "orbital_moments_μB": {"spins along c": {"Ti": -0.022, "Fe": 0.057}, "spins along a": {"Ti": -0.011, "Fe": 0.051}}}, "structure": {"cell": {"a": 6.938, "c": 3.568}, "sites": [["Ti", "2a", 0, 0, 0], ["Fe", "8i", 0.1601, 0.5922, 0], ["P", "4f", 0.296, 0.296, 0]], "relaxed_in": "r²SCAN", "starting_structure": "a calculated one from the Alexandria database"}, "ground_state": {"method": "r²SCAN", "program": "dft", "energy_above_hull_meV_per_atom": 96, "magnetic_order": "ferromagnetic"}, "notes_on_the_results": {"notes": ["Spin–orbit coupling is added to the collinear state by second variation. In r²SCAN the spin moments within atomic spheres are Ti −0.12, Fe 2.39, P −0.04 μB.", "The easy axis is c. Spins at right angles to it, along a, cost 0.148 meV per magnetic atom more, so K = 1.10 MJ/m³, to within about 0.02 from the k-points and how they are summed.", "In meV per magnetic atom, the energy along a less that along c is made of +0.135 from spin–orbit coupling in second variation with smearing, +0.004 from removing the smearing and +0.009 from the dipolar fields between the atoms (without a sample's shape). Half the change in each element's spin–orbit energy is Ti −0.003, Fe +0.135, P +0.003. That splits what two elements cause together equally between them, and would add up to the first part if second order were exact.", "Orbital moments are means over a site's atoms, projected on orthogonalised (Löwdin) atomic orbitals, in second variation, and positive where parallel to the atom's spin.", "The dipolar part is summed over the spin density of the run without spin–orbit coupling. It leaves out each atom's field on itself, taking an atom to be all the points that lie nearest to it. With touching spheres as the atoms, it would be +0.010 meV per magnetic atom, in place of +0.009.", "In its projected form, r²SCAN sees the spin density only along the direction that is being tested, so a tilt of the spins away from that direction has no exchange field. Symmetry lets the spins cant when they lie along some of these directions. The projected form leaves out the energy of that canting, which can exceed the whole anisotropy, and reverse its sign.", "The finest k-mesh has 1,728 points. The directions' energies are summed on it by tetrahedra, which have no smearing but converge more slowly with the k-mesh. The density, the spin and orbital moments and the elements' shares have a Gaussian smearing of 0.1 eV. The PAW data and the cutoff, of 561 eV, are the defaults of the DFT code."]}, "run_times": {"this_property": ["r²SCAN single point (14 atoms, 216 k-points, spin-polarised): 66 s on 4 vCPUs (Intel Xeon).", "NumPy and SciPy, dipolar sum over the spin density: 16 s on 4 vCPUs (Intel Xeon).", "r²SCAN single point with force-theorem magnetic anisotropy, continued from the converged state (14 atoms, 216 k-points, 1,728-point k-mesh for the non-self-consistent bands, spin-polarised): 15 min on 4 vCPUs (Intel Xeon).", "Together these used 66 vCPU-minutes."]}}